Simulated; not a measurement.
{"formula": "KCeAgSe3", "space_group": "P2_1/m", "property": "effective masses", "method": {"name": "r²SCAN+rVV10 without spin–orbit coupling or phonons, as the bare bands' conductivity masses, averaged over each edge's carriers at 300 K", "program": "The DFT code and BoltzTraP2 26.3.1"}, "notes": ["A carrier's mass is the harmonic mean over directions.", "The distance to the next band is the least at one k-point, among the states within 0.1 eV of the edge.", "A density-of-states mass gives the effective density of states at 300 K, and can lie under the conductivity mass where a band isn't parabolic.", "Values are capped at 50 mₑ. A heavier mass is only rough, and the interpolation's noise can make it far too light.", "Coordinates of k are in the reciprocal axes of the conventional cell.", "The remaining notes are on the crystal's structure and ground state.", "r²SCAN leaves the 4f electron of trivalent Ce at the Fermi level, which can make an insulator a metal. A partly filled 4f shell has several states in r²SCAN, and a calculation can end in one that is up to 0.1 eV per atom above the lowest.", "r²SCAN+rVV10 puts Cu's and Ag's filled d levels too high, so such a compound's gap is typically 0.6 to 1.1 eV too narrow, and can close."], "caution": "Some of these results are doubtful; see the notes after them.", "values": {"electron_mass_mₑ": "over 50", "electron_masses_by_direction_mₑ": {"along b": 34, "along [101]": "over 50", "at 6° from [10−1]": "over 50"}, "electron_density_of_states_mass_mₑ": 34, "effective_density_of_conduction_states_at_300_K_per_cm3": 5e+21, "conduction_bottom_at": "zone-boundary point k = (0.5, 0, 0)", "distance_to_the_next_conduction_band_eV": 0.0, "hole_mass_mₑ": 1.4, "hole_masses_by_direction_mₑ": {"along b": 0.47, "at 3° from a": 23, "at 3° from the normal to the ab plane": "over 50"}, "hole_density_of_states_mass_mₑ": 4.0, "effective_density_of_valence_states_at_300_K_per_cm3": 2e+20, "valence_top_at": "Γ", "distance_to_the_next_valence_band_eV": 0.38}, "structure": {"cell": {"a": 8.706, "b": 4.261, "c": 9.549, "beta": 105.8}, "sites": [["K", "2e", 0.2104, 0.25, 0.2531], ["Ag", "2e", 0.081, 0.25, 0.5907], ["Ce", "2e", 0.6847, 0.25, 0.1602], ["Se", "2e", 0.1084, 0.25, 0.8723], ["Se", "2e", 0.5434, 0.25, 0.8472], ["Se", "2e", 0.7554, 0.25, 0.4638]], "relaxed_in": "r²SCAN+rVV10", "starting_structure": "a calculated one from the Alexandria database"}, "ground_state": {"method": "r²SCAN+rVV10", "program": "dft", "energy_above_hull_meV_per_atom": 22, "magnetic_order": "none"}, "notes_on_the_results": {"notes": ["Electrons, whose edge lies at the zone-boundary point k = (0.5, 0, 0): 34.1 mₑ along b, 180 along [101] and 1900 at 6° from [10−1], with a harmonic mean of 84. Their density-of-states mass, with all bands and valleys, is 33.9 mₑ. At the edge's own wavevector, the next band lies 0.06 eV higher. Among the states within 0.1 eV of the edge, that vertical distance falls to zero.", "Holes, whose edge lies at Γ: 0.47 mₑ along b, 22.9 at 3° from a and 220 at 3° from the normal to the ab plane, with a harmonic mean of 1.38. Their density-of-states mass, with all bands and valleys, is 4.03 mₑ. At the edge's own wavevector, the next band lies 0.47 eV lower. Among the states within 0.1 eV of the edge, that vertical distance falls to about 0.38 eV.", "HSE06 puts the conduction bottom near k = (0.5, 0.42, −0.5), so the electrons' masses may differ from these.", "The gap of these bands, 0.36 eV, is well under HSE06's with spin–orbit coupling, 0.97, so their edges may be other states than the real ones, or have other shapes.", "The conduction band may be cerium's 4f, which r²SCAN misplaces.", "The remaining notes are on the crystal's structure and ground state.", "Its Ce comes out tetravalent, with no moment, which is doubtful in a compound without N, O, F or Cl: in our tests Ce was trivalent in all 30 such compounds that had a gap and a measured structure, though most of their formulas ask for that. So the real crystal, if it exists, may have moments on Ce, and then a narrower gap or none, whatever the method's usual error."], "on_the_method": {"known_error": "We have no test on bands as narrow as its electrons', whose masses depend strongly on the functional, and whose real carriers often hop as small polarons."}}, "run_times": {"this_property": ["r²SCAN+rVV10 single point with band energies, 6 runs (12 atoms, 72 k-points): from 14 s (bands at 256 k-points) to 40 s (bands at 320 k-points) on 16 vCPUs, summing to 2.3 min.", "r²SCAN+rVV10 single point with band energies (12 atoms, 72 k-points, bands at 1 k-point): 29 s on 4 vCPUs (Intel Xeon).", "BoltzTraP2, band interpolation and Boltzmann transport (12 atoms, 15 bands, 701 irreducible k-points): 29 s on 4 vCPUs (AMD EPYC).", "Together these used 41 vCPU-minutes."]}}